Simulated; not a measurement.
{"formula": "LiNpSbS4", "space_group": "Imma", "property": "Mössbauer parameters", "of": {"nucleus": "121Sb"}, "method": {"name": "r²SCAN+rVV10", "program": "dft", "known_error": "In our tests its isomer shifts missed 16 measured ones by 0.5 mm/s on average, and its quadrupole couplings missed 83 measured ones of various elements, three of them Sb's, by 10% in the median."}, "notes": ["The parameters are for atoms at rest. Velocities are for the γ ray of 37.13 keV. The coupling is eQVzz, for the ground level's tabulated quadrupole moment Q of −543 mb (Stone, IAEA, INDC(NDS)-0833, 2021).", "The hyperfine field rests on the calculated magnetic order, leaves out its orbital and dipolar parts, and isn't given as a value. At Sb in Pd₂MnSb it was 15% too large (Phys. Rev. C 13, OSTI 7362589).", "The isomer shift is against InSb, from the density at the nucleus by a straight line that is fitted to the measured shifts of 16 sites. In our tests that line put InSb itself at +0.47 mm/s, and not at zero. How well it ranks similar crystals hasn't been tested.", "Spin–orbit coupling is left out, which can move the gradients at and beside Np and Sb. In our tests it moved some heavy elements' by next to nothing, and Bi's in Bi₂Se₃ by over half.", "The gradients are those of the magnetic state, whose order, uneven filling of the orbitals or slight distortion can give a site a gradient or an asymmetry that the structure's symmetry forbids.", "Where the asymmetry is near 1, the signs and Vzz's axis say little.", "The remaining notes are on the crystal's structure and ground state.", "A partly filled 5f shell has several states in r²SCAN, and a calculation can end in one that is up to 0.1 eV per atom above the lowest, with another gap and another ranking of the magnetic orders.", "The ground state's moments on neptunium are the spins alone, without the orbital moments that spin–orbit coupling brings. The real moments on neptunium, and their order, may be quite different, or they may vanish.", "r²SCAN puts the filled 5f levels of neptunium too high and the empty ones too low, so the real gap may be much wider than r²SCAN's.", "r²SCAN+rVV10 can choose the wrong magnetic order, or give one to a crystal that really has none."], "values": {"sites": {"Sb": {"isomer_shift_mm_per_s": -8.73, "quadrupole_coupling_mm_per_s": 1.64, "Vzz_1e21_V_per_m2": -3.75, "asymmetry": 0.96, "contact_hyperfine_field_T": null}}}, "structure": {"cell": {"a": 7.751, "b": 7.979, "c": 11.247}, "sites": [["Li", "4e", 0, 0.25, 0.6272], ["Np", "4a", 0, 0, 0], ["Sb", "4c", 0.25, 0.25, 0.25], ["S", "8h", 0, 0.0076, 0.2373], ["S", "8i", 0.2372, 0.25, 0.007]], "relaxed_in": "r²SCAN+rVV10", "starting_structure": "a calculated one from the Alexandria database"}, "ground_state": {"method": "r²SCAN+rVV10", "program": "dft", "energy_above_hull_meV_per_atom": 44, "magnetic_order": "antiferromagnetic"}, "notes_on_the_results": {"notes": ["At Sb the calculation gives a contact hyperfine field of size 0.0 to 24.3 T.", "By Löwdin's projections, Sb's valence shell holds 1.94 s and 2.22 p electrons, of which the p orbital along the axis of Vzz holds 0.76 electrons, and the two across it 0.73 each on average. These counts move charge from anions to cations, so they compare only between sites with like neighbours, and to about 0.03 electron. In our tests an imbalance of under 0.2 electron followed the gradient poorly. In a few test crystals an s electron was worth about −19 mm/s of shift, and a p electron +1."]}, "run_times": {"this_property": ["r²SCAN+rVV10 single point with electric field gradients (28 atoms, 64 k-points, spin-polarised): 6.8 min on 16 vCPUs (Intel Xeon).", "r²SCAN+rVV10 single point (28 atoms, 64 k-points, spin-polarised): 11 min on 16 vCPUs (Intel Xeon).", "Together these used 4.8 vCPU-hours."]}}